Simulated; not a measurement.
{"formula": "C8H12N2S4", "space_group": "P2_1/c", "property": "electric field gradients and quadrupole couplings", "method": {"name": "r²SCAN+rVV10", "program": "dft", "known_error": "In our tests on 74 crystals, 83 quadrupole couplings of various elements lay typically 10% from the measured ones, and within 25% four times in five, though small ones can be far off."}, "notes": ["The gradients are for atoms at rest. Vzz is the tensor's principal value of largest size. A coupling is the size of eQVzz/h, for the isotope's tabulated quadrupole moment Q (Stone, IAEA, INDC(NDS)-0833, 2021). A site's number counts its element's sites in the structure's order.", "Our tests had no ²H, and no ¹⁴N in a molecule. Where water or a CH₃, NH₃ or NH₄ group turns, a measured coupling is an average, and can be far smaller.", "The remaining notes are on the crystal's structure and ground state.", "In a crystal of molecules, the gap in r²SCAN+rVV10 was typically 35 to 45% narrower than by G₀W₀ in our tests."], "caution": "Some of these results are doubtful; see the notes after them.", "structure": {"cell": {"a": 5.539, "b": 9.918, "c": 10.036, "beta": 96.53}, "sites": [["C", "4e", -0.0098, 0.2017, 0.3712], ["C", "4e", 0.0184, 0.7233, 0.2813], ["C", "4e", 0.2722, 0.0614, 0.2461], ["C", "4e", 0.4379, 0.5591, 0.5296], ["H", "4e", 0.0088, 0.2045, 0.9279], ["H", "4e", 0.0524, 0.1769, 0.6963], ["H", "4e", 0.167, 0.6458, 0.102], ["H", "4e", 0.206, 0.7192, 0.3279], ["H", "4e", 0.2424, 0.5577, 0.4996], ["H", "4e", 0.5147, 0.6547, 0.501], ["N", "4e", 0.1265, 0.122, 0.159], ["S", "4e", 0.2615, 0.1006, 0.4182], ["S", "4e", 0.4861, 0.5591, 0.7115]], "relaxed_in": "r²SCAN+rVV10", "starting_structure": "a measured one from the Crystallography Open Database"}, "values": {"sites": {"C1": {"Vzz_1e21_V_per_m2": 3.18, "asymmetry": 0.31}, "C2": {"Vzz_1e21_V_per_m2": 2.5, "asymmetry": 0.52}, "C3": {"Vzz_1e21_V_per_m2": -1.96, "asymmetry": 0.53}, "C4": {"Vzz_1e21_V_per_m2": 3.07, "asymmetry": 0.41}, "H1": {"Vzz_1e21_V_per_m2": 2.71, "asymmetry": 0.02, "isotope": "2H", "quadrupole_coupling_size_MHz": 0.187, "highest_NQR_line_MHz": 0.141}, "H2": {"Vzz_1e21_V_per_m2": 2.64, "asymmetry": 0.05, "isotope": "2H", "quadrupole_coupling_size_MHz": 0.183, "highest_NQR_line_MHz": 0.139}, "H3": {"Vzz_1e21_V_per_m2": 2.71, "asymmetry": 0.03, "isotope": "2H", "quadrupole_coupling_size_MHz": 0.187, "highest_NQR_line_MHz": 0.142}, "H4": {"Vzz_1e21_V_per_m2": 2.75, "asymmetry": 0.04, "isotope": "2H", "quadrupole_coupling_size_MHz": 0.19, "highest_NQR_line_MHz": 0.144}, "H5": {"Vzz_1e21_V_per_m2": 2.65, "asymmetry": 0.06, "isotope": "2H", "quadrupole_coupling_size_MHz": 0.183, "highest_NQR_line_MHz": 0.14}, "H6": {"Vzz_1e21_V_per_m2": 2.68, "asymmetry": 0.04, "isotope": "2H", "quadrupole_coupling_size_MHz": 0.185, "highest_NQR_line_MHz": 0.141}, "N": {"Vzz_1e21_V_per_m2": -6.72, "asymmetry": 0.44, "Vzz_axis": "at 51° to its shortest bond (to C)", "isotope": "14N", "quadrupole_coupling_size_MHz": 3.32, "highest_NQR_line_MHz": 2.85}, "S1": {"Vzz_1e21_V_per_m2": -22.5, "asymmetry": 0.79, "isotope": "33S", "quadrupole_coupling_size_MHz": 37.7, "highest_NQR_line_MHz": 20.7}, "S2": {"Vzz_1e21_V_per_m2": -21.9, "asymmetry": 0.86, "isotope": "33S", "quadrupole_coupling_size_MHz": 36.8, "highest_NQR_line_MHz": 20.5}}}, "ground_state": {"method": "r²SCAN+rVV10", "program": "dft", "energy_above_hull_meV_per_atom": 189, "magnetic_order": "none"}, "notes_on_the_results": {"notes": ["By Löwdin's projections, N's p orbital along the axis of Vzz holds 1.54 electrons, and the two across it 1.19 each on average. These counts move charge from anions to cations, so they compare only between sites with like neighbours, and to about 0.03 electron. In our tests such counts followed large changes of a gradient, but not always those of about 10%.", "Where the asymmetry is near 1, Vzz's sign and axis say little.", "The remaining notes are on the crystal's structure and ground state.", "Its volume ends 7% smaller than in the measured structure from which it began. The calculation leaves out thermal and zero-point expansion."]}, "run_times": {"this_property": ["r²SCAN+rVV10 single point with electric field gradients (52 atoms, 72 k-points): 16 s on 16 vCPUs (AMD EPYC).", "r²SCAN+rVV10 single point (52 atoms, 72 k-points): 24 s on 16 vCPUs (AMD EPYC).", "Together these used 11 vCPU-minutes."]}}